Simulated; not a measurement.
{"title": "The resistivity that dilute Li adds to Nb", "method": "Plane-wave PAW DFT in our DFT code, at 570 eV with a Fermi–Dirac smearing of 0.1 eV. In a small cell of 64 sites, r²SCAN relaxed each defect from one or more shaken starts with no symmetry, and the lowest end was searched for lower electronic and magnetic states in each functional but LAK, which is run without spin, and only where r²SCAN finds no moment. A moment that gains under 0.01 eV is dropped. That form, and up to two within 0.2 eV of it, were then relaxed with their symmetry held in a large cell of 216 sites at the crystal's own lattice, which chose between them. The resistivity is that of a lone defect in the infinite metal, to all orders in the large cell's self-consistent potential (on 4×4×4 k-points), and is averaged over its equivalent sites and orientations. One at.% is one defect for each 100 of the crystal's atoms. PBEsol, RPBE and LAK take the same structure, scaled to their own volume of the crystal. It's the cold, dilute limit, with no phonons, clusters or Kondo effect, and with no spin–orbit coupling unless that is named.", "our tests": "In our r²SCAN tests on about ten symmetric defects in six good metals, a denser mesh or a smearing of 0.04 eV changed the resistivity by at most 2%, and a cell of half the size by at most 4% (or 5% for one very weak scatterer). On 28 impurities' places, about twice as many fresh starts of the same kinds found nothing lower by more than about 0.01 eV, but other kinds of start often did. The functionals' spread is no bound on the error. Where H, B, C, N, O, F, P, S, Cl or Ar stands for a host atom, it was also searched from farther off that site. That found a lower form or pair at about one site in five, as their records say. Other guests had that search only in a few roomy hosts. About 600 of the searched sites also had a wider search in VASP, which led to a still lower form or pair at about 4% of them, so some of the rest probably have one too.", "lab check": "This method passed its lab check on elemental metals. The main method differed from the measured residual resistivities of 67 solutes and vacancies, in 12 elemental metals, by 30% on average, where our limit for passing is 35%. The 6 vacancies were off by a factor of 1.6 on average (5 too high), and the 12 solutes in cobalt by a factor of 1.6 on average (11 too low). The worst was a magnetic solute, too low by a factor of 4.9 in r²SCAN, but within a quarter in three other functionals. The main method differed from 6 less certain values, among them Ru's only two, by a factor of 2.3 on average. We found no measurement for Rh, Ir or a compound.", "host": {"formula": "Nb", "structure": "bcc", "space group": "Im-3m (229)", "a, b and c in r²SCAN, Å": [3.304, 3.304, 3.304]}, "defects": [{"defect": "Li on the Nb site", "the added resistivity in the dilute limit, in µΩ·cm per at.%, as a mean over directions": {"r²SCAN": 3.79, "PBEsol": 3.72, "RPBE": 3.82, "LAK": 4.0}, "the methods' range, as % of their mean": 7, "that resistivity from the small cell, in r²SCAN": {"relaxed": 3.75, "with the host's atoms left on their sites": 3.64}, "the relaxed defect, in r²SCAN": {"nearest atoms' distances from it, Å (and those of their sites in the perfect crystal)": ["8 Nb at 2.86 (2.86)", "6 Nb at 3.31 (3.30)"], "largest move of a host atom, Å": 0.01, "swelling of the crystal at a fixed number of sites, Å³, from the stress": -3.0, "Bader charge, e": 0.82}, "search": {"starts": 1}}], "series": ["The resistivity of Li in place of an atom in conductors for wiring", "The resistivity of foreign atoms on the Nb site of Nb"], "structures, in r²SCAN": {"crystal": {"primitive vectors, Å": [[-1.6522, 1.6522, 1.6522], [1.6522, -1.6522, 1.6522], [1.6522, 1.6522, -1.6522]], "atoms, Å": ["Nb 0 0 0"], "supercell, in primitive vectors": [[6, 0, 0], [0, 6, 0], [0, 0, 6]]}, "Li on the Nb site": {"place in the crystal, Å": [0.0, 0.0, 0.0], "nearest atoms, from there": ["Li 0 0 0", "Nb 1.654 1.654 -1.654", "Nb -1.654 -1.654 1.654", "Nb 1.654 -1.654 1.654", "Nb -1.654 1.654 -1.654", "Nb -1.654 1.654 1.654", "Nb 1.654 1.654 1.654", "Nb 1.654 -1.654 -1.654", "Nb -1.654 -1.654 -1.654", "Nb 3.307 0 0", "Nb -3.307 0 0", "Nb 0 3.307 0", "Nb 0 0 3.307", "Nb 0 -3.307 0", "Nb 0 0 -3.307", "Nb 0 -3.298 3.298", "Nb 0 3.298 -3.298", "Nb -3.298 0 3.298", "Nb 3.298 3.298 0", "Nb 3.298 0 3.298", "Nb -3.298 3.298 0", "Nb 0 3.298 3.298", "Nb 0 -3.298 -3.298", "Nb 3.298 0 -3.298", "Nb 3.298 -3.298 0", "Nb -3.298 0 -3.298", "Nb -3.298 -3.298 0"]}}, "run_times": ["r²SCAN relaxation of the perfect crystal in our DFT code (1 atoms): 4 s on 8 vCPUs (AMD EPYC).", "r²SCAN relaxations from several starts, without symmetry, in our DFT code (64 atoms): 670 s on 16 vCPUs (AMD EPYC).", "r²SCAN search for lower electronic states in our DFT code (64 atoms): 796 s on 16 vCPUs (AMD EPYC).", "PBEsol stresses of the perfect crystal, for its volume, in our DFT code (1 atoms): 7 s on 8 vCPUs (AMD EPYC).", "PBEsol search for lower electronic states in our DFT code (64 atoms): 121 s on 16 vCPUs (AMD EPYC 9R45).", "RPBE stresses of the perfect crystal, for its volume, in our DFT code (1 atoms): 7 s on 8 vCPUs (AMD EPYC).", "RPBE search for lower electronic states in our DFT code (64 atoms): 285 s on 16 vCPUs (Intel Xeon 6975P-C).", "r²SCAN relaxation in our DFT code (216 atoms): 236 s on 16 vCPUs (Intel Xeon).", "r²SCAN residual resistivity in our DFT code, 3 runs (64 to 216 atoms): 48 to 1,125 s each on 16 vCPUs (AMD EPYC, Intel Xeon).", "PBEsol residual resistivity in our DFT code (216 atoms): 340 s on 16 vCPUs (AMD EPYC).", "RPBE residual resistivity in our DFT code (216 atoms): 366 s on 16 vCPUs (AMD EPYC).", "LAK stresses of the perfect crystal, for its volume, in our DFT code (1 atoms): 10 s on 8 vCPUs (AMD EPYC).", "LAK residual resistivity in our DFT code (216 atoms): 443 s on 16 vCPUs (AMD EPYC).", "r²SCAN single point on the perfect supercell in our DFT code, 2 runs (64 to 216 atoms): 40 to 60 s each on 16 vCPUs (AMD EPYC, Intel Xeon).", "PBEsol single point on the perfect supercell in our DFT code (216 atoms): 57 s on 16 vCPUs (AMD EPYC).", "RPBE single point on the perfect supercell in our DFT code (216 atoms): 57 s on 16 vCPUs (AMD EPYC).", "r²SCAN stresses of the perfect crystal, for its volume, in our DFT code (1 atoms): 8 s on 8 vCPUs (AMD EPYC)."]}